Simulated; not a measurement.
{"formula": "Na2PbHf2Te6", "space_group": "C2/m", "property": "orbital make-up of the electronic states", "method": {"name": "r²SCAN+rVV10, with Löwdin's projections of the states", "program": "our DFT code", "known_error": "In our tests on 61 crystals, our DFT code and VASP agreed within 0.05 eV on a centre and 1 point on a share nine times in ten, but another choice of orbitals often changes a share by 10 to 60% of itself, and typically moves a centre by 0.1 eV, or by 0.3 for an early metal's d and 0.7 for a metal's p."}, "notes": ["Our DFT code projects the states on free atoms' orbitals, made orthogonal by Löwdin's method, and our own script averages over energy, so counts and shares are approximate.", "A shell's centre is the mean energy of the middle 80% of its filled states, over all its element's atoms, and its marks are the means around their 10% and 90% points. Its count includes its share of the bonds, so a formally empty shell has one too.", "Energies are from the valence-band top, and states are counted down to −17 eV. A shell may have gaps between its marks, so its centre is a mean and needn't be a level. Weight in a distant band can pull a mark far out, and the centre too.", "The shares of the highest filled and the lowest empty state are means over any states that are degenerate with them. Those within 0.3 eV can differ, since a flatter band nearby can outweigh that state.", "The rest of the states lies in shells that aren't named, such as most elements' outer s, or in no orbital, as between the atoms. Most metals' empty p shells aren't projected on, so their neighbours' counts and shares take in part of that weight.", "These states are calculated without spin–orbit coupling, which would split Hf 5d, Pb 6p and Te 5p.", "The remaining notes are on the crystal's structure and ground state.", "Without spin–orbit coupling, the gap in r²SCAN+rVV10 of a compound of Pb, Bi or Po can be far wider than the real one, as it is in PbTe and Bi₂Te₃.", "With spin–orbit coupling a gap in r²SCAN+rVV10 is usually too narrow, so it needn't be nearer the real one than the gap without."], "structure": {"cell": {"a": 7.364, "b": 12.949, "c": 7.688, "beta": 107.51}, "sites": [["Na", "4g", 0, 0.1518, 0], ["Pb", "2c", 0, 0, 0.5], ["Hf", "4h", 0, 0.3326, 0.5], ["Te", "4i", 0.2982, 0, 0.2682], ["Te", "8j", 0.2473, 0.3184, 0.2704]], "relaxed_in": "r²SCAN+rVV10", "starting_structure": "a calculated one from the Alexandria database"}, "values": {"filled_shells": {"Pb 6s": {"electrons_per_atom": 1.9, "centre_eV": -7.26, "lower_mark_eV": -10.4, "upper_mark_eV": -1.2}, "Pb 6p": {"electrons_per_atom": 1.8, "centre_eV": null, "lower_mark_eV": null, "upper_mark_eV": -1.6}, "Hf 5d": {"electrons_per_atom": 2.7, "centre_eV": null, "lower_mark_eV": null, "upper_mark_eV": -1.0}, "Te 5s": {"electrons_per_atom": 1.8, "centre_eV": -10.64, "lower_mark_eV": -11.3, "upper_mark_eV": -8.5}, "Te 5p": {"electrons_per_atom": 4.6, "centre_eV": -2.12, "lower_mark_eV": -3.8, "upper_mark_eV": -0.6}}, "shares_within_0.3_eV_of_the_valence_band_top_percent": {"Te 5p": 83, "Hf 5d": 7, "Pb 6s": 6, "Pb 6p": 1, "the rest": 2}, "shares_within_0.3_eV_of_the_conduction_band_bottom_percent": {"Hf 5d": 76, "Te 5p": 12, "Pb 6p": 1, "Te 5s": 1, "the rest": 10}, "shares_of_the_highest_filled_state_percent": {"Te 5p": 85, "Hf 5d": 7, "Pb 6s": 6, "the rest": 2}, "shares_of_the_lowest_empty_state_percent": {"Hf 5d": 68, "Te 5p": 10, "Te 5s": 2, "Pb 6s": 1, "the rest": 19}}, "ground_state": {"method": "r²SCAN+rVV10", "program": "our DFT code", "energy_above_hull_meV_per_atom": 18, "magnetic_order": "none"}, "notes_on_the_results": {"notes": ["Part of Pb 6p lies far down, among the s bands, which pull its lower mark down to −10.7 eV, and can pull its centre too, which comes out at −3.65 eV, so neither is given as a value.", "Part of Hf 5d lies far down, among the s bands, which pull its lower mark down to −8.3 eV, and can pull its centre too, which comes out at −2.75 eV, so neither is given as a value."]}, "run_times": {"this_property": ["Our DFT code, r²SCAN+rVV10 single point with density of states (11 atoms, 4×4×4 k-mesh, 648-point k-mesh for the density of states): 89 s on 16 vCPUs (Intel Xeon)."]}}